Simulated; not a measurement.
{"formula": "CoNi9Zn2", "space_group": "P4/mmm", "property": "relaxed structure and formation energy", "method": {"name": "r²SCAN", "program": "dft", "known_error": "On magnetic metals in our tests, it missed measured formation enthalpies by 0.08 eV per atom and volumes by 2% on average. Its competing phases and elements may have used any of our builds. Put on one zero, their energies agreed within 0.13 meV per atom in nine of ten, but about one magnetic run in fifty ended in another state."}, "notes": ["A learned potential took the relaxation's first steps, and DFT finished it. No distortion of lower symmetry was looked for, except any that an order of spins or orbitals brings, so the crystal may be unstable against one.", "The hull is built from a list of measured and predicted phases of these elements, in the same method. Most of those were relaxed by a learned potential and then loosely by DFT, which in a few left the potential's cell as it was.", "In our tests the cohesive energies of 22 transition metals missed by 0.4 eV per atom on average, and a compound carries its elements' errors in proportion.", "The states at the Fermi level are averaged over about 0.1 eV.", "A label such as Ni1 counts that element's sites, in the structure's order.", "The formation energy is relative to ferromagnetic fcc Co (lower in r²SCAN than its usual form), ferromagnetic fcc Ni and hcp Zn.", "Our list of phases has no other structure of this formula, so none was compared.", "r²SCAN puts the magnetic metals Cr, Fe and Co too low in energy beside many of their compounds, so one that has been made can seem unstable, most of all where that element is among its competing phases. In our tests, the formation energies of CoSb, Co₂P, Zr₂Co, HfCo₂, FeGe, FeSi and Cr₃Si lay about 0.1 to 0.2 eV per atom above measured ones, but those of Pt's alloys with Cr or Fe (CrPt₃, FePt, FePt₃ and Fe₃Pt) lay about as far below.", "r²SCAN can give a metal moments that are too large, or that the real one lacks, and can choose the wrong order."], "structure": {"cell": {"a": 3.514, "c": 10.574}, "sites": [["Co", "1a", 0, 0, 0], ["Ni", "1c", 0.5, 0.5, 0], ["Ni", "2e", 0, 0.5, 0.5], ["Ni", "2h", 0.5, 0.5, 0.3315], ["Ni", "4i", 0, 0.5, 0.1612], ["Zn", "2g", 0, 0, 0.3325]], "relaxed_in": "r²SCAN", "before_relaxation": {"source": "a calculated one from the Alexandria database", "space_group": "P4/mmm", "cell": {"a": 3.558, "c": 10.675}, "sites": [["Co", "1a", 0, 0, 0], ["Ni", "1c", 0.5, 0.5, 0], ["Ni", "2e", 0, 0.5, 0.5], ["Ni", "2h", 0.5, 0.5, 0.3312], ["Ni", "4i", 0, 0.5, 0.1606], ["Zn", "2g", 0, 0, 0.332]]}}, "values": {"formation_energy_eV_per_atom": -0.078, "energy_above_hull_meV_per_atom": 11, "cohesive_energy_eV_per_atom": 4.21, "band_gap_eV": 0.0, "states_at_fermi_level_per_eV_per_atom": 0.62, "unenhanced_sommerfeld_coefficient_mJ_per_K2_per_mol_of_atoms": 1.47, "density_g_per_cm3": 9.13, "volume_Å3_per_atom": 10.88, "magnetic_order": "ferromagnetic", "kind_of_order_is_decided_in_this_method": true, "net_moment_μB_per_formula_unit": 7.12, "dimensions_of_bonding": 3, "is_polar": false, "nearest_neighbours_Å": {"Co–Ni": 2.45, "Ni–Ni": 2.45, "Ni–Zn": 2.48}, "neighbours": {"Co": "12 Ni (8 at 2.45 and 4 at 2.48 Å) [cuboctahedron]", "Ni1": "8 Ni at 2.45 Å and 4 Co at 2.48 Å [cuboctahedron]", "Ni2": "8 Ni (4 at 2.48 and 4 at 2.50 Å) and 4 Zn at 2.49 Å [cuboctahedron]", "Ni3": "4 Zn at 2.48 Å and 8 Ni (4 at 2.50 and 4 at 2.52 Å) [cuboctahedron]", "Ni4": "2 Co at 2.45 Å, 8 Ni (2 at 2.45, 4 at 2.48 and 2 at 2.52 Å) and 2 Zn at 2.52 Å [cuboctahedron]", "Zn": "12 Ni (4 at 2.48, 4 at 2.49 and 4 at 2.52 Å) [cuboctahedron]"}, "shortest_distances_of_other_pairs_Å": {"Co–Co": 3.51, "Zn–Zn": 3.51, "Co–Zn": 3.52}, "lowest_mixture_of_other_formulas": [{"formula": "CoNi8", "space_group": "I4/mmm", "share_of_atoms": 0.643, "formation_energy_eV_per_atom": -0.007, "structure_is_from": "Alexandria"}, {"formula": "NiZn", "space_group": "P4/mmm", "share_of_atoms": 0.333, "formation_energy_eV_per_atom": -0.254, "structure_is_from": "the Materials Project"}, {"formula": "CoNi", "space_group": "Pmma", "share_of_atoms": 0.024, "formation_energy_eV_per_atom": -0.024, "structure_is_from": "our own calculations"}], "energy_above_that_mixture_meV_per_atom": 11}, "notes_on_the_results": {"notes": ["The relaxed crystal is itself among the listed phases, one from Alexandria."]}, "run_times": {"relaxation_and_ground_state": ["The learned potential PET-OMat, first guess at the structure, which DFT may not use (12 atoms): 8 s on 4 vCPUs (AMD EPYC).", "r²SCAN single point, 6 runs (12 atoms): from 12 s (324 k-points, light settings) to 27 s (324 k-points, spin-polarised, light settings) on 4 vCPUs (AMD EPYC), summing to 2.1 min.", "r²SCAN single point, 6 runs (spin-polarised): from 24 s (24 atoms, 162 k-points, light settings) to 61 s (24 atoms, 392 k-points) on 16 vCPUs (AMD EPYC), summing to 3.8 min.", "r²SCAN relaxation, 2 runs (spin-polarised): 17 s (12 atoms, 288 k-points, 6 steps) and 45 s (24 atoms, 144 k-points, 5 steps) on 16 vCPUs (AMD EPYC).", "r²SCAN single point (12 atoms, 324 k-points, spin-polarised, light settings): 1.7 min on 4 vCPUs (AMD EPYC).", "r²SCAN single point, 4 runs (24 atoms, spin-polarised, light settings): from 49 s (192 k-points) to 6.1 min (200 k-points) on 16 vCPUs (AMD EPYC), summing to 10 min.", "r²SCAN single point (48 atoms, 81 k-points, spin-polarised, light settings): 19 min on 32 vCPUs (AMD EPYC).", "r²SCAN single point, with its SCF unconverged (48 atoms, 81 k-points, spin-polarised, light settings): 5.8 min on 16 vCPUs (AMD EPYC).", "r²SCAN single point with band energies (12 atoms, 726 k-points, bands at 164 k-points, spin-polarised): 31 s on 16 vCPUs (AMD EPYC).", "Together these used 16 vCPU-hours."]}}